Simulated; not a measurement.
{"formula": "Zr6C4Sb", "space_group": "Cmcm", "property": "Bader charges", "method": {"name": "r²SCAN, with Bader's analysis of the density", "program": "our DFT code", "known_error": "In our tests on over 100 crystals, our DFT code's and VASP's mean charges of an element differed by 0.01 e in the median, and by about 0.3 e at most, in perchlorates, where our DFT code's match a calculation with all the electrons."}, "notes": ["Sites are numbered by element in the order of the structure's list, and are given only where an element's atoms differ by 0.05 e or more.", "A Bader charge is not an oxidation state: in a salt it's usually smaller, and in an alloy it also counts how the atoms share the space.", "Our own script averages the atoms' charges, and gives any maximum of the density on a bond between two like atoms of a non-metal or metalloid to those atoms.", "Electrons between the atoms, as in an electride, count as an atom's unless the density has a maximum there.", "The values leave out spin–orbit coupling."], "structure": {"cell": {"a": 3.461, "b": 11.256, "c": 17.82}, "sites": [["Zr", "4a", 0, 0, 0], ["Zr", "4c", 0, 0.1376, 0.25], ["Zr", "8f", 0, 0.2748, 0.5764], ["Zr", "8f", 0, 0.4643, 0.1458], ["C", "8f", 0, 0.0898, 0.1214], ["C", "8f", 0, 0.3604, 0.0389], ["Sb", "4c", 0, 0.8369, 0.25]], "relaxed_in": "r²SCAN", "starting_structure": "a calculated one from the Alexandria database"}, "values": {"mean_charges_e": {"Zr": 1.68, "C": -2.12, "Sb": -1.59}, "charges_of_unlike_sites_e": {"Zr1": 1.9, "Zr2": 1.18, "Zr3": 1.89, "Zr4": 1.61}, "mean_basin_volumes_Å3": {"Zr": 13.7, "C": 15.4, "Sb": 29.9}}, "ground_state": {"method": "r²SCAN", "program": "our DFT code", "energy_above_hull_meV_per_atom": 10, "magnetic_order": "none"}, "run_times": {"this_property": ["Our DFT code, r²SCAN single point with Bader charges (22 atoms, 300 k-points): 25 s on 16 vCPUs (AMD EPYC)."]}}